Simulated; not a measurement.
{"material": "amorphous Zn₈₀Si₂₀ oxide", "family": "amorphous oxide semiconductors", "design": {"base": "Zn", "second": "Si", "second_percent": 20, "third": null, "third_percent": 0, "fourth": null, "fourth_percent": 0}, "nominal_atomic_percent": {"O": 54.55, "Si": 9.09, "Zn": 36.36}, "method": "One cell of this glass, which learned potentials quenched from the melt and DFT then relaxed. One cell's values scatter about the glass's. Springs kept the hot anions from pairing. So fast a quench leaves more disorder than a real glass has, and the composition may really crystallise or unmix. VASP then calculated the cells in r²SCAN+rVV10 at one k-point, without spin. A learned potential proposes how the ions follow a strain or a field, and directions in which it slides are pinned. That can leave one cell's modulus a fifth too high. The moduli are Voigt's averages, an upper bound. Neighbours are counted within 1.32 times the cation's usual distance to its three nearest anions, and their means are over the cations. The mean bond length averages each kind of bond's median. The formation energy is from the elements' crystals and molecules, with no correction. The electrons' responses are plain r²SCAN's. The spectrum is of independent electrons on a finer mesh, with the empty bands raised by HSE06's shift. Tauc's line is fitted where α is 30,000 to 200,000 per cm, and no gap is given where it ends well below the cells' lowest transitions. The index is at 633 nm, from ε∞ in a finite field, with that spectrum's dispersion.", "check_against_measurements": {"summary": "Against measurements on dense films and bulk glasses of oxides and oxynitrides, this method's mean error, and its root-mean-square error in a change, were: density 1% low and 5% (45 cases); Young's modulus 18% low and 21% (29 cases); index 1% high and 3% (34 cases); dielectric constant κ 3% low and 37% (76 cases); Tauc gap 13% low and 23% (31 cases, and 1 with no value). Over amorphous materials of all sorts, they were 1% high and 2% for 50 bond lengths, and 1% high and 13% for 53 coordination numbers. No formation energy or thermal conductivity was compared.", "properties": {"density": {"bar": "met", "least_change_taken_as_resolved": "12%"}, "Young's modulus": {"bar": "missed, with an error in a change of 21% (23% among films), against a bar of 11% and 64% for predicting no change", "least_change_taken_as_resolved": "26%"}, "refractive index": {"bar": "missed, with an error in a change of 4.1% among films, against a bar of 3.5% and 19% for predicting no change", "least_change_taken_as_resolved": "7%"}, "dielectric constant κ": {"bar": "missed, with an error in a change of 37% (45% among films), against a bar of 15% and 90% for predicting no change", "least_change_taken_as_resolved": "57%"}, "mean bond length": {"bar": "missed, with an error in a change of 2.7% among films, against a bar of 2% and 22% for predicting no change", "least_change_taken_as_resolved": "4%"}, "mean coordination number": {"bar": "missed, with an error in a change of 13% (15% among films), against a bar of 10% and 69% for predicting no change", "least_change_taken_as_resolved": "17%"}}}, "atoms_in_the_cell": {"O": 54, "Si": 9, "Zn": 36}, "density_g_per_cm3": 4.73, "youngs_modulus_gpa": 81.862, "mean_coordination": 4.133, "mean_bond_length_angstrom": 1.911, "formation_energy_ev_per_atom": -1.941, "bulk_modulus_gpa": 76.268, "shear_modulus_gpa": 30.982, "failures": [], "structure_from_the_learned_potential": {"cubic_cell_side_angstrom": 10.784, "positions_angstrom": {"O": [[6.747, 6.867, 6.317], [10.628, 9.71, 1.901], [2.527, 1.984, 9.903], [5.443, 9.148, 6.96], [8.901, 0.36, 0.498], [1.462, 0.678, 3.671], [9.744, 3.574, 6.784], [1.157, 3.834, 4.949], [10.056, 5.275, 2.211], [7.504, 7.534, 8.739], [1.206, 7.797, 5.826], [0.778, 7.158, 3.369], [7.54, 6.722, 3.086], [5.154, 6.368, 8.421], [4.764, 7.529, 4.847], [3.956, 0.259, 8.231], [0.044, 1.081, 9.119], [0.003, 8.669, 8.036], [3.247, 2.394, 2.084], [0.686, 6.896, 0.786], [6.265, 7.946, 1.063], [3.162, 1.728, 5.613], [4.744, 9.034, 10.082], [0.769, 0.695, 6.138], [3.007, 5.97, 10.229], [1.021, 6.093, 7.741], [2.579, 8.26, 8.031], [5.383, 3.631, 10.08], [6.985, 9.115, 4.931], [7.232, 10.672, 9.261], [3.11, 7.903, 2.125], [2.842, 9.899, 5.283], [9.843, 5.897, 9.561], [9.953, 8.908, 4.574], [7.47, 5.609, 0.725], [9.541, 1.638, 3.75], [8.076, 9.775, 2.455], [4.729, 10.023, 2.895], [2.023, 5.091, 2.226], [3.418, 3.82, 7.715], [5.996, 1.982, 7.028], [6.03, 1.47, 3.895], [5.098, 0.96, 0.536], [8.956, 8.449, 0.183], [7.576, 4.121, 4.457], [4.173, 4.082, 4.638], [9.878, 6.285, 5.179], [2.413, 10.249, 0.67], [5.224, 5.758, 2.217], [0.515, 3.676, 9.529], [8.154, 2.827, 9.504], [7.706, 2.485, 1.575], [0.498, 2.016, 0.836], [7.307, 4.908, 7.877]], "Si": [[0.91, 2.2, 10.038], [6.596, 6.538, 1.744], [1.206, 7.667, 7.444], [5.962, 8.194, 5.763], [6.671, 6.426, 7.9], [0.715, 6.035, 2.183], [9.154, 9.692, 1.219], [0.032, 7.552, 4.744], [2.117, 0.566, 5.157]], "Zn": [[3.568, 9.574, 7.03], [4.639, 1.132, 2.504], [2.744, 3.846, 6.012], [10.401, 10.621, 3.682], [5.01, 5.71, 4.176], [1.88, 0.926, 1.758], [4.154, 4.835, 9.116], [9.491, 4.099, 8.801], [9.394, 7.721, 9.062], [3.473, 6.143, 1.35], [2.578, 3.655, 3.391], [5.105, 2.387, 5.34], [3.539, 8.743, 3.84], [10.549, 2.415, 5.284], [3.485, 2.012, 7.971], [9.299, 6.327, 0.58], [3.858, 7.549, 9.34], [6.722, 8.797, 10.03], [6.502, 10.381, 3.579], [0.193, 5.028, 6.303], [7.985, 4.177, 6.246], [1.465, 8.701, 1.274], [7.656, 2.439, 3.547], [8.284, 8.322, 3.773], [6.959, 0.911, 0.405], [8.819, 5.339, 3.694], [8.863, 0.995, 9.376], [1.079, 5.593, 9.78], [6.472, 3.105, 8.471], [3.709, 10.73, 10.138], [7.139, 3.786, 0.273], [0.387, 10.56, 7.769], [5.965, 0.152, 7.821], [4.543, 8.978, 1.257], [9.583, 1.976, 1.675], [4.039, 2.65, 0.292]]}}, "structure_relaxed_by_dft": {"cubic_cell_side_angstrom": 10.68, "positions_angstrom": {"O": [[6.756, 6.748, 6.242], [10.579, 9.666, 1.846], [2.48, 1.984, 9.703], [5.434, 9.046, 6.865], [8.82, 0.464, 0.505], [1.438, 0.725, 3.633], [9.512, 3.457, 6.681], [1.171, 3.864, 5.005], [9.906, 5.034, 2.289], [7.389, 7.438, 8.672], [1.315, 7.634, 5.733], [0.716, 7.019, 3.32], [7.493, 6.664, 3.08], [5.055, 6.306, 8.277], [4.825, 7.366, 4.748], [4.073, 0.341, 8.093], [0.053, 1.001, 9.002], [10.669, 8.508, 7.862], [3.184, 2.349, 2.078], [0.55, 6.741, 0.801], [6.218, 7.978, 1.134], [3.12, 1.691, 5.644], [4.727, 8.96, 9.969], [0.742, 0.684, 6.078], [2.927, 5.93, 10.18], [1.127, 5.959, 7.655], [2.551, 8.237, 7.999], [5.269, 3.658, 10.07], [7.006, 9.04, 4.909], [7.209, 10.567, 9.104], [3.048, 7.793, 2.105], [2.809, 9.773, 5.232], [9.723, 5.854, 9.394], [9.947, 8.865, 4.563], [7.424, 5.681, 0.649], [9.419, 1.725, 3.724], [8.082, 9.739, 2.476], [4.653, 9.919, 2.902], [1.973, 4.954, 2.18], [3.692, 3.753, 7.565], [6.283, 2.081, 6.815], [5.96, 1.434, 3.894], [5.072, 0.978, 0.525], [8.87, 8.458, 0.123], [7.217, 4.211, 4.481], [4.153, 4.06, 4.602], [9.747, 6.274, 5.207], [2.425, 10.115, 0.6], [5.238, 5.653, 2.176], [0.423, 3.619, 9.331], [7.969, 2.747, 9.479], [7.623, 2.596, 1.603], [0.502, 2.031, 0.799], [7.205, 4.785, 7.859]], "Si": [[0.86, 2.173, 9.888], [6.546, 6.535, 1.729], [1.255, 7.543, 7.352], [5.968, 8.074, 5.683], [6.6, 6.307, 7.819], [0.633, 5.846, 2.19], [9.092, 9.683, 1.18], [0.068, 7.471, 4.719], [2.094, 0.543, 5.107]], "Zn": [[3.585, 9.504, 6.978], [4.594, 1.122, 2.496], [2.769, 4.105, 6.014], [10.251, 10.585, 3.636], [5.439, 5.448, 4.197], [1.839, 0.861, 1.711], [4.036, 4.822, 9.061], [9.212, 4.091, 8.696], [9.26, 7.662, 8.875], [3.463, 6.018, 1.421], [2.568, 3.603, 3.424], [4.994, 2.377, 5.311], [3.543, 8.55, 3.837], [10.476, 2.407, 5.258], [3.231, 1.97, 7.785], [9.219, 6.365, 0.528], [3.831, 7.477, 9.28], [6.687, 8.756, 9.949], [6.448, 10.25, 3.525], [0.037, 4.953, 6.331], [7.616, 3.607, 6.263], [1.443, 8.564, 1.258], [7.507, 2.501, 3.535], [8.29, 8.247, 3.742], [6.926, 1.066, 0.346], [8.694, 5.26, 3.802], [8.802, 0.973, 9.231], [1.019, 5.501, 9.689], [6.216, 3.045, 8.483], [3.738, 10.659, 9.979], [7.036, 3.864, 0.298], [0.366, 10.377, 7.647], [6.026, 0.171, 7.617], [4.443, 8.935, 1.237], [9.506, 2.145, 1.677], [3.937, 2.638, 0.314]]}}, "run_times": ["melt and quench on the learned potential PET-MAD-S 1.6, 6 runs (99 atoms): 2,000 to 5,266 s each on 16 vCPUs (Intel Xeon).", "r²SCAN+rVV10 relaxation in VASP, 6 runs (99 atoms): 497 to 4,090 s each on 16 vCPUs (AMD EPYC, Intel Xeon).", "r²SCAN response to a field in VASP, 4 runs (99 atoms): 2,263 to 4,457 s each on 16 vCPUs (AMD EPYC).", "r²SCAN response to a field in VASP (again, by damped steps, as the Born charges had missed their sum rule), 2 runs (99 atoms): 2,254 to 3,491 s each on 16 vCPUs (AMD EPYC).", "r²SCAN+rVV10 force constants in VASP, 4 runs (99 atoms): 908 to 1,590 s each on 16 vCPUs (AMD EPYC, Intel Xeon).", "r²SCAN+rVV10 elastic constants in VASP, 6 runs (99 atoms): 1,784 to 2,452 s each on 16 vCPUs (AMD EPYC, Intel Xeon).", "HSE06 levels in VASP, 4 runs (99 atoms): 185 to 261 s each on 16 vCPUs (Intel Xeon).", "r²SCAN optical spectrum in VASP, 4 runs (99 atoms): 1,143 to 1,778 s each on 16 vCPUs (AMD EPYC, Intel Xeon)."]}